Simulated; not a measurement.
{"formula": "Rh2Pd3Pt3", "space_group": "Pmmm", "property": "Bader charges", "method": {"name": "r²SCAN, with Bader's analysis of the density", "program": "our DFT code", "known_error": "In our tests on over 100 crystals, our DFT code's and VASP's mean charges of an element differed by 0.01 e in the median, and by about 0.3 e at most, in perchlorates, where our DFT code's match a calculation with all the electrons."}, "notes": ["Sites are numbered by element in the order of the structure's list, and are given only where an element's atoms differ by 0.05 e or more.", "A Bader charge is not an oxidation state: in a salt it's usually smaller, and in an alloy it also counts how the atoms share the space.", "Our own script averages the atoms' charges, and gives any maximum of the density on a bond between two like atoms of a non-metal or metalloid to those atoms.", "Electrons between the atoms, as in an electride, count as an atom's unless the density has a maximum there.", "The values leave out spin–orbit coupling.", "The remaining notes are on the crystal's structure and ground state.", "The magnetic orders were compared without spin–orbit coupling, which is strong on Rh, and can change which is lowest.", "r²SCAN can give a metal moments that are too large, or that the real one lacks, and can choose the wrong order."], "values": {"mean_charges_e": {"Rh": 0.2, "Pd": 0.07, "Pt": -0.2}, "charges_of_unlike_sites_e": {"Pt1": -0.16, "Pt2": -0.26, "Pt3": -0.18}, "mean_basin_volumes_Å3": {"Rh": 14.1, "Pd": 14.0, "Pt": 16.2}}, "structure": {"cell": {"a": 3.915, "b": 3.899, "c": 7.774}, "sites": [["Rh", "2q", 0, 0, 0.2501], ["Pd", "1b", 0.5, 0, 0], ["Pd", "2t", 0.5, 0.5, 0.2492], ["Pt", "1d", 0.5, 0, 0.5], ["Pt", "1e", 0, 0.5, 0], ["Pt", "1g", 0, 0.5, 0.5]], "relaxed_in": "r²SCAN", "starting_structure": "a calculated one from the Alexandria database"}, "ground_state": {"method": "r²SCAN", "program": "our DFT code", "energy_above_hull_meV_per_atom": 49, "magnetic_order": "ferromagnetic"}, "run_times": {"this_property": ["Our DFT code, r²SCAN single point with Bader charges (8 atoms, 800 k-points, spin-polarised): 48 s on 16 vCPUs (Intel Xeon)."]}}